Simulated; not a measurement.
{"formula": "MgMn4O8", "space_group": "Pc", "property": "refractive index and optical absorption", "method": {"name": "r²SCAN+U by independent particles, moved to HSE06's gap, without excitons, local fields, phonons or spin–orbit coupling", "program": "dft", "known_error": "We have no test on magnets, and in our tests on 54 other crystals with direct gaps over 1.2 eV, it missed the refractive index measured below the gap by 3% on average."}, "notes": ["The onsets share the error of HSE06's gap. In our tests on 44 magnetic insulators of 3d metals, HSE06 missed the measured gap, mostly an edge of absorption, by 0.7 eV on average, and was usually too wide.", "The remaining notes are on the crystal's structure and ground state.", "In our tests on oxides, the gap in r²SCAN with a U missed measured ones by 0.5 eV on average, and was about as often too wide as too narrow.", "r²SCAN+U can choose the wrong magnetic order, or give one to a crystal that really has none."], "caution": "Some of these results are doubtful; see the notes after them.", "values": {"refractive_index_at_long_wavelengths": 2.23, "electronic_permittivity": 4.97, "refractive_index_at_589_nm": 2.37, "refractive_index_at_589_nm_by_polarisation": {"at 25° from b": 2.31, "at 27° from a": 2.34, "nearly perpendicular to the ab plane": 2.45}, "birefringence_at_long_wavelengths": 0.12, "birefringence_at_589_nm": 0.136, "abbe_number": null, "onset_of_direct_absorption_at_1_per_μm_eV": 2.56, "onset_above_band_gap_eV": 0.48, "onset_of_direct_absorption_at_10_per_μm_eV": 4.15, "direct_absorption_at_589_nm_per_μm": 0, "efficiency_of_an_ideal_solar_cell_0.5_μm_thick_by_direct_absorption_percent": 10.1}, "structure": {"cell": {"a": 5.952, "b": 5.969, "c": 9.996, "beta": 126.25}, "sites": [["Mg", "2a", 0, 0.2465, 0], ["Mn", "2a", 0.1433, 0.244, 0.3782], ["Mn", "2a", 0.6355, 0.0067, 0.1176], ["Mn", "2a", 0.6363, 0.2344, 0.3779], ["Mn", "2a", 0.6335, 0.4865, 0.6274], ["O", "2a", 0.4109, 0.4445, 0.39], ["O", "2a", 0.4128, 0.2291, 0.1361], ["O", "2a", 0.4198, 0.23, 0.6122], ["O", "2a", 0.4334, 0.0071, 0.3902], ["O", "2a", 0.8483, 0.4769, 0.3656], ["O", "2a", 0.8538, 0.2083, 0.6079], ["O", "2a", 0.8646, 0.2581, 0.1386], ["O", "2a", 0.8724, 0.0269, 0.3602]], "relaxed_in": "r²SCAN+U (U = 1.7 eV on Mn)", "starting_structure": "a calculated one from the Alexandria database"}, "ground_state": {"method": "r²SCAN+U", "program": "dft", "energy_above_hull_meV_per_atom": 61, "magnetic_order": "ferrimagnetic", "kind_of_order_is_decided_in_this_method": false}, "notes_on_the_results": {"notes": ["Every transition is moved up by 1.35 eV, which makes the least direct gap 2.28 eV, as in HSE06. The band gap in HSE06 is 2.07 eV, and without a phonon or the flip of a spin nothing is absorbed between the two.", "The transition across r²SCAN+U's least direct gap, at Γ, is forbidden or nearly so: its Kane energy 2|p|²/m is under 0.01 eV. The first transition at that point whose mean Kane energy is 1 eV or more lies 2.37 eV higher.", "Some polarisation reaches 1 per μm at 2.47 eV, and at 2.59 eV all of them do, a spread of 0.12 eV. The first polarisation lies at 42° from a and the last at 11° from c, 85° apart.", "Up to 9 eV, the mean ε₂, smoothed by 0.1 eV, has peaks of 1.3 at 3.1 eV, 6.0 at 5.6 eV and 5.8 at 7.5 eV.", "The mean index rises by 0.1860 from 656 to 486 nm, for an Abbe number of 7.4, which doesn't count, since the crystal absorbs at or near those wavelengths.", "Sunlight (AM1.5G) offers 13.0 mA/cm² above the band gap of 2.07 eV, of which a film 500 nm thick on a mirror, with no reflection at its front, absorbs 6.2 by direct transitions. With only the radiative loss of a perfect absorber with that gap, a film's efficiency would be 10.1%. That is as uncertain as the absorption near the edge.", "The shift exceeds the gap that it corrects, so the strength of the absorption near the edge is uncertain. Where that absorption is strong, the index is uncertain too, even at long wavelengths. In a magnet one shift for all transitions is crude, and those within an ion's own shell, which colour many such crystals, are missing. Its magnetic order, with its orbitals, has less symmetry than the given structure, and so adds to any difference between polarisations. Domains, or warmth, would average that part out.", "The remaining notes are on the crystal's structure and ground state.", "Another structure of this formula, one from the Materials Project in space group R-3m, lies 10 meV per atom below the crystal.", "The magnetic order is undecided, since the lowest states are too close to rank with confidence.", "The gap depends on the order: in r²SCAN+U and on the same k-points, another state, with opposed spins and no net moment, has a gap that is 0.39 eV wider.", "In its magnetic order, a distortion shifts atoms by up to 0.01 Å, which is averaged out in the structure that is given."]}, "run_times": {"this_property": ["HSE06 single point with band energies (26 atoms, 24 k-points, bands at 4 k-points, spin-polarised): 80 s on 16 vCPUs (AMD EPYC).", "r²SCAN+U single point with independent-particle optics (26 atoms, 160 k-points, 228 bands, k·p interpolation between the k-points, spin-polarised): 4.9 min on 16 vCPUs (AMD EPYC).", "r²SCAN+U single point with independent-particle optics (26 atoms, 160 k-points, 1 k-point for the optics, 73 empty bands, spin-polarised): 3.1 min on 16 vCPUs (AMD EPYC).", "Together these used 2.5 vCPU-hours."]}}